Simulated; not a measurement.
{"series": "Wet etching by water, with 3 further water molecules: Si(OH)₃ bound to a larger piece of Si or SiGe", "what_changes": "the group that leaves", "about": "These values are gathered from the members' own records, and the series may have further members that aren't given here. A pair of members is compared in the methods that have both. The methods disagree on it if two put it in opposite orders, each by more than any stated margin, and it's otherwise too close to tell if one is within that margin. Signs are counted likewise. A percentage is null where the mean size is within the margin. Agreement between methods doesn't show that they're right.", "quantities": [{"quantity": "the free-energy barrier at 25 °C, in kJ/mol, as the largest rise from the separate reactants, their complex or an intermediate", "methods_and_checks": ["Each cluster is a free molecule, whose name gives the bond that breaks after a dash, or as atoms 1 and 2 of its SMILES, and one step's rate isn't a film's etch rate. The functionals' values are def2-TZVPD single points by PySCF 2.15.1, in SMD water unless another continuum is named, on B3LYP-D4's structures, which a learned potential proposed, and with B3LYP-D4's vibrations. Any CCSD(T) is Psi4 1.11's DLPNO, with MP2's correction to the basis limit and ωB97M-V's solvation. The separate reactants are the cluster alone, and the etchant with its waters, each at 1 mol/L but for water, which is pure. Every method's barrier is along the path whose top is the lowest found by ωB97M-V, though it may start from a minimum beside that path, and every method's highest free energy is on that same path, which needn't be the lowest by the other methods. These calculations missed their check against measurements. ωB97M-V's barriers are 13 kJ/mol (17%) off on average for molecules in water, and order 49 of 53 clearly different pairs rightly, but its differences are about as far off as the measured ones are large. Against films' etch rates it's 27 kJ/mol (30%) off for Si, Ge and their compounds, and 44 (54%) too low for metals' oxides. It orders only 24 of 35 clear pairs of films rightly, and wrongly makes nitride faster than silica in dilute HF, and Ge slower than Si in H₂O₂."], "members": [{"member": "Si(OH)₃–SiH₃", "note": "Associative.", "ωB97M-V": 97.6, "PBE0-D3(BJ)": 94.2, "r²SCAN-D4": 89.8, "LC-ωPBE-D3(BJ)": 112.4, "CCSD(T)": 111.8, "ωB97M-V in C-PCM": 103.9}, {"member": "Si(OH)₃–SiH₂SiH₃", "note": "Associative.", "ωB97M-V": 90.2, "PBE0-D3(BJ)": 85.3, "r²SCAN-D4": 80.0, "LC-ωPBE-D3(BJ)": 104.5, "CCSD(T)": 102.8, "ωB97M-V in C-PCM": 96.8}, {"member": "Si(OH)₃–SiH(SiH₃)₂", "note": "Associative.", "ωB97M-V": 85.6, "PBE0-D3(BJ)": 79.7, "r²SCAN-D4": 74.2, "LC-ωPBE-D3(BJ)": 98.4, "ωB97M-V in C-PCM": 92.4}, {"member": "Si(OH)₃–Si(SiH₃)₃", "note": "Associative.", "ωB97M-V": 67.3, "PBE0-D3(BJ)": 65.4, "r²SCAN-D4": 59.6, "LC-ωPBE-D3(BJ)": 83.2, "ωB97M-V in C-PCM": 72.1}, {"member": "Si(OH)₃–Si(SiH₃)₂GeH₃", "note": "Associative.", "ωB97M-V": 70.3, "PBE0-D3(BJ)": 71.4, "r²SCAN-D4": 67.1, "LC-ωPBE-D3(BJ)": 86.9}, {"member": "Si(OH)₃–Si(SiH₃)(GeH₃)₂", "note": "Associative.", "ωB97M-V": 83.9, "PBE0-D3(BJ)": 78.0, "r²SCAN-D4": 71.1, "LC-ωPBE-D3(BJ)": 95.4, "ωB97M-V in C-PCM": 86.4}, {"member": "Si(OH)₃–Si(GeH₃)₃", "note": "Direct.", "ωB97M-V": 83.4, "PBE0-D3(BJ)": 81.4, "r²SCAN-D4": 73.9, "LC-ωPBE-D3(BJ)": 96.8, "ωB97M-V in C-PCM": 88.2}, {"member": "Si(OH)₃–Ge(SiH₃)₃", "note": "Associative.", "ωB97M-V": 64.6, "PBE0-D3(BJ)": 60.6, "r²SCAN-D4": 55.1, "LC-ωPBE-D3(BJ)": 69.0, "ωB97M-V in C-PCM": 70.8}, {"member": "Si(OH)₃–Ge(GeH₃)₃", "note": "Associative.", "ωB97M-V": 61.0, "PBE0-D3(BJ)": 63.5, "r²SCAN-D4": 57.1, "LC-ωPBE-D3(BJ)": 85.1, "ωB97M-V in C-PCM": 68.3}]}, {"quantity": "the path's highest free energy above the separate reactants at 25 °C, in kJ/mol", "methods_and_checks": ["Each cluster is a free molecule, whose name gives the bond that breaks after a dash, or as atoms 1 and 2 of its SMILES, and one step's rate isn't a film's etch rate. The functionals' values are def2-TZVPD single points by PySCF 2.15.1, in SMD water unless another continuum is named, on B3LYP-D4's structures, which a learned potential proposed, and with B3LYP-D4's vibrations. Any CCSD(T) is Psi4 1.11's DLPNO, with MP2's correction to the basis limit and ωB97M-V's solvation. The separate reactants are the cluster alone, and the etchant with its waters, each at 1 mol/L but for water, which is pure. Every method's barrier is along the path whose top is the lowest found by ωB97M-V, though it may start from a minimum beside that path, and every method's highest free energy is on that same path, which needn't be the lowest by the other methods. These calculations missed their check against measurements. ωB97M-V's barriers are 13 kJ/mol (17%) off on average for molecules in water, and order 49 of 53 clearly different pairs rightly, but its differences are about as far off as the measured ones are large. Against films' etch rates it's 27 kJ/mol (30%) off for Si, Ge and their compounds, and 44 (54%) too low for metals' oxides. It orders only 24 of 35 clear pairs of films rightly, and wrongly makes nitride faster than silica in dilute HF, and Ge slower than Si in H₂O₂."], "members": [{"member": "Si(OH)₃–SiH₃", "ωB97M-V": 97.6, "PBE0-D3(BJ)": 94.2, "r²SCAN-D4": 89.8, "LC-ωPBE-D3(BJ)": 112.4, "CCSD(T)": 111.8, "ωB97M-V in C-PCM": 103.9}, {"member": "Si(OH)₃–SiH₂SiH₃", "ωB97M-V": 90.2, "PBE0-D3(BJ)": 85.3, "r²SCAN-D4": 80.0, "LC-ωPBE-D3(BJ)": 104.5, "CCSD(T)": 102.8, "ωB97M-V in C-PCM": 96.8}, {"member": "Si(OH)₃–SiH(SiH₃)₂", "ωB97M-V": 85.6, "PBE0-D3(BJ)": 79.7, "r²SCAN-D4": 74.2, "LC-ωPBE-D3(BJ)": 98.4, "ωB97M-V in C-PCM": 92.4}, {"member": "Si(OH)₃–Si(SiH₃)₃", "ωB97M-V": 67.3, "PBE0-D3(BJ)": 65.4, "r²SCAN-D4": 59.6, "LC-ωPBE-D3(BJ)": 83.2, "ωB97M-V in C-PCM": 72.1}, {"member": "Si(OH)₃–Si(SiH₃)₂GeH₃", "ωB97M-V": 70.3, "PBE0-D3(BJ)": 71.4, "r²SCAN-D4": 67.1, "LC-ωPBE-D3(BJ)": 86.9}, {"member": "Si(OH)₃–Si(SiH₃)(GeH₃)₂", "ωB97M-V": 83.9, "PBE0-D3(BJ)": 76.7, "r²SCAN-D4": 71.0, "LC-ωPBE-D3(BJ)": 95.4, "ωB97M-V in C-PCM": 86.4}, {"member": "Si(OH)₃–Si(GeH₃)₃", "ωB97M-V": 83.4, "PBE0-D3(BJ)": 79.6, "r²SCAN-D4": 73.0, "LC-ωPBE-D3(BJ)": 96.8, "ωB97M-V in C-PCM": 88.2}, {"member": "Si(OH)₃–Ge(SiH₃)₃", "ωB97M-V": 64.6, "PBE0-D3(BJ)": 59.7, "r²SCAN-D4": 54.3, "LC-ωPBE-D3(BJ)": 69.0, "ωB97M-V in C-PCM": 70.8}, {"member": "Si(OH)₃–Ge(GeH₃)₃", "ωB97M-V": 61.0, "PBE0-D3(BJ)": 61.8, "r²SCAN-D4": 54.8, "LC-ωPBE-D3(BJ)": 85.1, "ωB97M-V in C-PCM": 68.3}]}, {"quantity": "the free energy of the whole reaction with the neutral reagent, between separate molecules with no explicit water at 25 °C, in kJ/mol", "methods_and_checks": ["Each cluster is a free molecule, whose name gives the bond that breaks after a dash, or as atoms 1 and 2 of its SMILES, and one step's rate isn't a film's etch rate. The functionals' values are def2-TZVPD single points by PySCF 2.15.1, in SMD water unless another continuum is named, on B3LYP-D4's structures, which a learned potential proposed, and with B3LYP-D4's vibrations. Any CCSD(T) is Psi4 1.11's DLPNO, with MP2's correction to the basis limit and ωB97M-V's solvation. The separate reactants are the cluster alone, and the etchant with its waters, each at 1 mol/L but for water, which is pure.", "Against eight measured equilibria, ωB97M-V's net reactions are 28 kJ/mol (109%) too favourable for the four in which HF replaces a borate's OH, and 6 (47%) off on average for the rest."], "members": [{"member": "Si(OH)₃–SiH₃", "ωB97M-V": -129.6, "PBE0-D3(BJ)": -109.9, "r²SCAN-D4": -124.5, "LC-ωPBE-D3(BJ)": -115.9, "CCSD(T)": -125.7, "ωB97M-V in C-PCM": -133.7}, {"member": "Si(OH)₃–SiH₂SiH₃", "ωB97M-V": -126.5, "PBE0-D3(BJ)": -107.1, "r²SCAN-D4": -121.6, "LC-ωPBE-D3(BJ)": -112.6, "CCSD(T)": -123.1, "ωB97M-V in C-PCM": -130.4}, {"member": "Si(OH)₃–SiH(SiH₃)₂", "ωB97M-V": -120.3, "PBE0-D3(BJ)": -100.6, "r²SCAN-D4": -115.2, "LC-ωPBE-D3(BJ)": -105.4, "CCSD(T)": -117.4, "ωB97M-V in C-PCM": -124.3}, {"member": "Si(OH)₃–Si(SiH₃)₃", "ωB97M-V": -113.2, "PBE0-D3(BJ)": -93.4, "r²SCAN-D4": -108.2, "LC-ωPBE-D3(BJ)": -97.5, "CCSD(T)": -110.8, "ωB97M-V in C-PCM": -117.2}, {"member": "Si(OH)₃–Si(SiH₃)₂GeH₃", "ωB97M-V": -115.3, "PBE0-D3(BJ)": -95.5, "r²SCAN-D4": -110.4, "LC-ωPBE-D3(BJ)": -99.5, "CCSD(T)": -113.1, "ωB97M-V in C-PCM": -119.5}, {"member": "Si(OH)₃–Si(SiH₃)(GeH₃)₂", "ωB97M-V": -114.5, "PBE0-D3(BJ)": -94.7, "r²SCAN-D4": -109.9, "LC-ωPBE-D3(BJ)": -98.6, "CCSD(T)": -112.3, "ωB97M-V in C-PCM": -118.8}, {"member": "Si(OH)₃–Si(GeH₃)₃", "ωB97M-V": -114.8, "PBE0-D3(BJ)": -94.9, "r²SCAN-D4": -110.2, "LC-ωPBE-D3(BJ)": -98.8, "CCSD(T)": -112.6, "ωB97M-V in C-PCM": -119.2}, {"member": "Si(OH)₃–Ge(SiH₃)₃", "ωB97M-V": -99.3, "PBE0-D3(BJ)": -83.9, "r²SCAN-D4": -97.7, "LC-ωPBE-D3(BJ)": -87.8, "CCSD(T)": -97.7, "ωB97M-V in C-PCM": -103.2}, {"member": "Si(OH)₃–Ge(GeH₃)₃", "ωB97M-V": -101.1, "PBE0-D3(BJ)": -84.3, "r²SCAN-D4": -98.6, "LC-ωPBE-D3(BJ)": -88.9, "ωB97M-V in C-PCM": -108.0}], "agreement": {"margin": 4.0, "all methods": {"on_each_member's_sign": {"agree": 9, "disagree": 0}, "on_each_pair's_order": {"agree": 28, "disagree": 0, "too_close_to_tell": 8}}, "PBE0-D3(BJ) against ωB97M-V": {"on_each_member's_sign": {"agree": 9, "disagree": 0}, "on_each_pair's_order": {"agree": 28, "disagree": 0, "too_close_to_tell": 8}, "mean_difference": 18.9, "mean_absolute_difference_as_percent_of_the_mean_size": 16.5, "mean_absolute_difference_in_changes_between_members_as_percent_of_their_mean_size": 13.1}, "r²SCAN-D4 against ωB97M-V": {"on_each_member's_sign": {"agree": 9, "disagree": 0}, "on_each_pair's_order": {"agree": 28, "disagree": 0, "too_close_to_tell": 8}, "mean_difference": 4.26, "mean_absolute_difference_as_percent_of_the_mean_size": 3.7, "mean_absolute_difference_in_changes_between_members_as_percent_of_their_mean_size": 10.8}, "LC-ωPBE-D3(BJ) against ωB97M-V": {"on_each_member's_sign": {"agree": 9, "disagree": 0}, "on_each_pair's_order": {"agree": 28, "disagree": 0, "too_close_to_tell": 8}, "mean_difference": 14.4, "mean_absolute_difference_as_percent_of_the_mean_size": 12.5, "mean_absolute_difference_in_changes_between_members_as_percent_of_their_mean_size": 16.5}, "ωB97M-V in C-PCM against ωB97M-V": {"on_each_member's_sign": {"agree": 9, "disagree": 0}, "on_each_pair's_order": {"agree": 28, "disagree": 0, "too_close_to_tell": 8}, "mean_difference": -4.41, "mean_absolute_difference_as_percent_of_the_mean_size": 3.8, "mean_absolute_difference_in_changes_between_members_as_percent_of_their_mean_size": 6.7}, "CCSD(T) against ωB97M-V": {"on_each_member's_sign": {"agree": 8, "disagree": 0}, "on_each_pair's_order": {"agree": 21, "disagree": 0, "too_close_to_tell": 7}, "mean_difference": 2.6, "mean_absolute_difference_as_percent_of_the_mean_size": 2.2, "mean_absolute_difference_in_changes_between_members_as_percent_of_their_mean_size": 8.2}}}]}